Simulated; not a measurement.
{"formula": "NaAgPuI6", "space_group": "P312", "property": "relaxed structure and formation energy", "method": {"name": "r²SCAN+rVV10", "program": "dft", "known_error": "On compounds of Pa to Cm in our tests, with or without rVV10, it missed over 50 measured formation enthalpies by 0.07 to 0.08 eV per atom and 147 volumes by 2.2% on average."}, "notes": ["A learned potential took the relaxation's first steps, and DFT finished it. No distortion of lower symmetry was looked for, except any that an order of spins or orbitals brings, so the crystal may be unstable against one.", "The values with spin–orbit coupling rest on a further run, with no atom moved and the spins started along c. All the others leave it out. With Pa to Cm we haven't tested the coupling's effect on the formation energy against measurement, and it can differ much between functionals and between programs.", "The hull is built from a list of measured and predicted phases of these elements, in the same method. Most of those were relaxed by a learned potential and then loosely by DFT, which in a few left the potential's cell as it was.", "In our tests the cohesive energies of 22 transition metals missed by 0.4 eV per atom on average, and a compound carries its elements' errors in proportion.", "In our tests the cohesive energies of Th to Cm missed by up to 1 eV per atom.", "The density takes Pu's mass number as 244.", "The formation energy is relative to bcc Na, fcc Ag, distorted δ-Pu (not its usual form, antiferromagnetic in r²SCAN+rVV10, unlike the real metal) and solid I₂.", "Our list of phases has no other structure of this formula, so none was compared.", "A partly filled 5f shell has several states in r²SCAN, and a calculation can end in one that is up to 0.1 eV per atom above the lowest, with another gap and another ranking of the magnetic orders.", "The moments on plutonium are the spins alone, without the orbital moment, which opposes the spin and is usually as large or larger. The real moments on plutonium, and their order, may be quite different, or they may vanish. With five 5f electrons plutonium's real moment is about 1 μB at most, and with six it is zero, so a larger spin here doesn't mean a larger real moment.", "Plutonium has no stable isotope, so this crystal is radioactive.", "Its gap is called direct or indirect in the zone of the magnetic cell, which is twice as large as the crystal's primitive cell and folds its bands. r²SCAN puts the filled 5f levels of plutonium too high and the empty ones too low, so the real gap may be much wider than r²SCAN's, as it was by 1.5 to 2 eV in our tests of three dioxides.", "Its band edges weren't searched for again with spin–orbit coupling, so its gap with that may be too wide. Its two gaps alone don't show whether spin–orbit coupling has inverted the bands.", "r²SCAN+rVV10 can choose the wrong magnetic order, or give one to a crystal that really has none."], "structure": {"cell": {"a": 7.452, "c": 7.149}, "sites": [["Na", "1a", 0, 0, 0], ["Ag", "1d", "1/3", "2/3", 0.5], ["Pu", "1f", "2/3", "1/3", 0.5], ["I", "6l", 0.3488, 0.0031, 0.2506]], "relaxed_in": "r²SCAN+rVV10", "before_relaxation": {"source": "a calculated one from the Alexandria database", "space_group": "P312", "cell": {"a": 7.643, "c": 7.258}, "sites": [["Na", "1a", 0, 0, 0], ["Ag", "1d", "1/3", "2/3", 0.5], ["Pu", "1f", "2/3", "1/3", 0.5], ["I", "6l", 0.352, 0.0042, 0.2583]]}}, "values": {"formation_energy_eV_per_atom": -0.978, "energy_above_hull_meV_per_atom": 37, "cohesive_energy_eV_per_atom": 2.84, "band_gap_eV": 0.1, "gap_is_direct": false, "least_direct_gap_eV": 0.13, "density_g_per_cm3": 5.49, "volume_Å3_per_atom": 38.2, "magnetic_order": "antiferromagnetic", "kind_of_order_is_decided_in_this_method": true, "net_moment_μB_per_formula_unit": 0.0, "formation_energy_with_spin_orbit_eV_per_atom": -0.98, "band_gap_with_spin_orbit_eV": 0.26, "dimensions_of_bonding": 3, "is_polar": false, "nearest_neighbours_Å": {"Pu–I": 3.0, "Ag–I": 3.03, "Na–I": 3.15}, "neighbours": {"Na": "6 I at 3.15 Å [NaI₆ octahedron]", "Ag": "6 I at 3.03 Å [AgI₆ octahedron]", "Pu": "6 I at 3.00 Å [PuI₆ octahedron]", "I": "1 Pu at 3.00 Å, 1 Ag at 3.03 Å and 1 Na at 3.15 Å"}, "lowest_mixture_of_other_formulas": [{"formula": "PuI3", "space_group": "Cmcm", "share_of_atoms": 0.444, "formation_energy_eV_per_atom": -1.414, "structure_is_from": "the Materials Project"}, {"formula": "AgI", "space_group": "P6_3mc", "share_of_atoms": 0.222, "formation_energy_eV_per_atom": -0.269, "structure_is_from": "the Materials Project"}, {"formula": "NaI", "space_group": "Fm-3m", "share_of_atoms": 0.222, "formation_energy_eV_per_atom": -1.472, "structure_is_from": "the Materials Project"}, {"formula": "I2", "share_of_atoms": 0.111}], "energy_above_that_mixture_meV_per_atom": 37}, "notes_on_the_results": {"notes": ["Through its 6 I, Na shares corners with 6 Ag and 6 Pu. Through its 6 I, Ag shares edges with 3 Pu, and corners with 6 Na. Through its 6 I, Pu shares edges with 3 Ag, and corners with 6 Na.", "The spins lie 7.1 Å or more apart and hardly couple, so they would be paramagnetic at all but the lowest temperatures."]}, "run_times": {"relaxation_and_ground_state": ["The learned potential PET-OMat, first guess at the structure, which DFT may not use (9 atoms): 8 s on 4 vCPUs (AMD EPYC).", "r²SCAN+rVV10 single point, 4 runs (9 atoms, spin-polarised): from 78 s (4×4×4 k-mesh, light settings) to 2.8 min (36 k-points) on 4 vCPUs (Intel Xeon), summing to 7.5 min.", "r²SCAN+rVV10 single point, 5 runs (spin-polarised, light settings): from 30 s (9 atoms, 4×4×4 k-mesh) to 93 s (18 atoms, 48 k-points) on 16 vCPUs (Intel Xeon), summing to 5.5 min.", "r²SCAN+rVV10 relaxation, 5 runs (spin-polarised): from 72 s (9 atoms, 150 k-points, 2 steps) to 9.4 min (18 atoms, 162 k-points, 2 steps) on 16 vCPUs (Intel Xeon), summing to 18 min.", "r²SCAN+rVV10 single point with band energies, 4 runs (18 atoms, spin-polarised): from 2.6 min (16 k-points, bands at 14 k-points) to 14 min (162 k-points, bands at 25 k-points) on 16 vCPUs (Intel Xeon), summing to 40 min.", "r²SCAN+rVV10+SOC single point with band energies (18 atoms, 16 k-points, bands at 14 k-points): 22 min on 16 vCPUs (Intel Xeon).", "Together these used 23 vCPU-hours."]}}